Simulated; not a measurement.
{"material": "MgEr on H-terminated diamond(001)", "family": "contacts to diamond", "design": {"semiconductor": "diamond", "face": "(001)", "contact": "MgEr", "termination": "H"}, "name": "MgEr on H-terminated diamond(001)", "semiconductor": "diamond", "semiconductor_face": "(001)", "contact": "MgEr", "contact_structure": "relaxed from COD 1524576", "contact_space_group": "Pm-3m", "spin": "none, so any magnetic order is left out", "terminating_element": "H", "segregated_element": null, "method": "Periodic cells of alternating semiconductor and contact, each with two interfaces and its own orientation of the contact, which takes the strain. The learned potential PET-MAD chose each cell's endings and arrangement. Our DFT code then relaxed all but the semiconductor's middle in r²SCAN (PAW, 480 eV). A barrier joins r²SCAN's Fermi level to the bulk's HSE06 band edges through the electrostatic potential in that middle, with spin–orbit coupling in the valence edge. It and the interface energy are means of the cell's two interfaces. The interface energy is against the bulk semiconductor and the strained contact, whose strain energy is the learned potential's, at the chemical potentials given, which are in the middle of any range that is left free, and against the pure element for any added atoms. That with no reservoir has each cell at the potentials that favour it least, of those that the two crystals allow. A relaxation has settled once its forces are under 0.12 eV/Å and the next step promises under 0.03 eV, or once they are under 0.35 eV/Å and two steps have gained under 0.03 eV.", "check_against_measurements": {"summary": "This method failed its comparison with measurements on such contacts. Against published hole barriers of 38 contacts on bare or terminated diamond, it was 0.62 eV off (root mean square), and 0.31 eV too high on average. The difference between two contacts or terminations was 0.66 eV off, which ties with the 0.67 eV of predicting none. Compounds and interface energies are unchecked. That comparison came before terminated faces were made to keep their order, and a rerun of most of those cases was no better. The calculated gap is 5.30 eV, against a measured 5.47 (as quoted by Baumann and Nemanich, Journal of Applied Physics 83, 2072, 1998). So these values are this method's, and aren't known to be a real contact's.", "properties": {}}, "known_limit": "Where our DFT code holds a lanthanide's 4f shell in the core, it uses pslibrary's PAW files with an added f projector. That projector was set by agreement with VASP, so a repeat in VASP isn't wholly independent.", "notes": ["the 4f electrons of Er are held in the core, as for a trivalent atom", "every interface is clean and at 0 K; the search lets the outer 3 to 4 Å of each crystal mix, which for a reactive metal can take up most or all of the contact, as that may be only 11 Å thick", "the search is short and can miss the lowest arrangement, and the barriers have no image lowering or band bending", "the k-mesh is shifted to leave out the zone's centre, so states at a band's very edge aren't sampled; a negative barrier means that the Fermi level lies in the band, and its size is rough", "VASP supplied the band edges' small steps from the k-mesh to the true extrema, and the spin–orbit shift", "the learned potential was given Y in place of Er", "each face has one terminating atom for each of its outer atoms, and the search favoured arrangements that keep that layer on it under the contact"], "electron_barrier_eV": 4.59, "hole_barrier_eV": 0.71, "hse06_band_gap_eV": 5.3, "interface_energy_J_per_m2": 1.03, "interface_energy_with_no_reservoir_J_per_m2": 1.06, "values_are": "means over the cells", "cells_without_a_result": 0, "barrier_standard_error_eV": 0.1, "barrier_standard_error_is": "from the 0.14 eV by which such a contact's cells usually scatter", "chemical_potentials_against_the_elements_eV": {"C": 0.0, "Mg": -0.09, "Er": -0.09}, "cells": [{"contact_face": "(100)", "contact_strains_percent": [-5.4, -5.4], "area_angstrom2": 25.4, "formula": "C88H8Er6Mg8", "electron_barrier_eV": 4.59, "hole_barrier_eV": 0.71, "interface_energy_J_per_m2": 0.88, "k_mesh": [6, 6, 1], "largest_force_eV_per_angstrom": 0.291, "relaxation_settled": true, "thickest_mixed_layer_angstrom": 0.0, "contact_atoms": 14, "contact_atoms_over_3.6_angstrom_from_the_semiconductors": 14, "structure_from_the_learned_potential": {"lattice_angstrom": [[5.035, 0.0, 0.0], [0.0, 5.035, 0.0], [1.314, -2.233, 40.782]], "species": ["Er", "Er", "Mg", "Mg", "H", "H", "H", "H", "C", "C", "C", "C", "C", "C", "C", "C", "C", "C", "C", "C", "C", "C", "C", "C", "C", "C", "C", "C", "C", "C", "C", "C", "C", "C", "C", "C", "C", "C", "C", "C", "C", "C", "C", "C", "C", "C", "C", "C", "C", "C", "C", "C", "C", "C", "C", "C", "C", "C", "C", "C", "C", "C", "C", "C", "C", "C", "C", "C", "C", "C", "C", "C", "C", "C", "C", "C", "C", "C", "C", "C", "C", "C", "C", "C", "C", "C", "C", "C", "C", "C", "C", "C", "C", "C", "C", "C", "H", "H", "H", "H", "Mg", "Mg", "Er", "Er", "Mg", "Mg", "Er", "Er", "Mg", "Mg"], "cartesian_positions_angstrom": [[4.998, 3.439, -16.51], [2.48, 0.922, -16.51], [4.998, 0.921, -14.383], [2.481, 3.438, -14.381], [2.507, 1.273, -10.717], [5.038, 3.754, -10.72], [5.036, 1.273, -10.712], [2.508, 3.762, -10.716], [2.515, 1.707, -9.714], [5.034, 3.328, -9.712], [5.038, 1.714, -9.712], [2.517, 3.326, -9.714], [1.259, 1.351, -8.901], [1.257, 3.682, -8.903], [3.776, 3.687, -8.901], [3.777, 1.359, -8.905], [1.259, -0.003, -8.085], [3.774, 5.039, -8.087], [1.258, 2.519, -7.913], [3.775, 2.522, -7.916], [2.517, 0.004, -7.169], [-0.004, 0.004, -7.168], [-0.003, 2.523, -7.059], [2.52, 2.52, -7.062], [2.52, 3.795, -6.227], [-0.001, 3.797, -6.226], [2.522, 1.247, -6.224], [5.037, 1.247, -6.223], [1.259, 3.797, -5.339], [3.782, 3.794, -5.334], [1.261, 1.248, -5.339], [3.776, 1.249, -5.332], [3.777, 2.523, -4.452], [1.258, 2.52, -4.456], [1.258, 5.042, -4.442], [3.778, 5.038, -4.439], [2.518, 2.518, -3.561], [2.518, 0.0, -3.561], [0.0, 2.518, -3.561], [0.0, 0.0, -3.561], [2.518, 3.777, -2.67], [2.518, 1.259, -2.67], [0.0, 3.777, -2.67], [0.0, 1.259, -2.67], [3.777, 1.259, -1.78], [3.777, 3.777, -1.78], [1.259, 1.259, -1.78], [1.259, 3.777, -1.78], [3.777, 2.518, -0.89], [3.777, 5.036, -0.89], [1.259, 2.518, -0.89], [1.259, 5.036, -0.89], [0.0, 0.0, 0.0], [0.0, 2.518, 0.0], [2.518, 0.0, 0.0], [2.518, 2.518, 0.0], [0.0, 1.259, 0.89], [0.0, 3.777, 0.89], [2.518, 1.259, 0.89], [2.518, 3.777, 0.89], [1.259, 3.777, 1.78], [1.259, 1.259, 1.78], [3.777, 3.777, 1.78], [3.777, 1.259, 1.78], [1.259, 0.0, 2.67], [1.259, 2.518, 2.67], [3.777, 0.0, 2.67], [3.777, 2.518, 2.67], [2.518, 2.518, 3.561], [2.518, 0.0, 3.561], [5.036, 2.518, 3.561], [5.036, 0.0, 3.561], [5.033, 3.79, 4.451], [2.518, 3.788, 4.453], [5.033, 1.246, 4.452], [2.518, 1.246, 4.449], [3.778, 3.79, 5.344], [1.262, 1.239, 5.34], [3.772, 1.242, 5.34], [1.256, 3.794, 5.343], [1.258, 2.516, 6.183], [3.774, 2.516, 6.183], [3.779, 5.035, 6.283], [1.261, -0.001, 6.29], [5.032, 2.515, 7.035], [2.516, 2.515, 7.034], [5.034, 0.001, 7.212], [2.522, -0.0, 7.208], [5.035, 3.684, 8.023], [2.52, 3.69, 8.024], [2.52, 1.348, 8.022], [5.036, 1.348, 8.023], [3.776, 3.328, 8.833], [1.261, 1.71, 8.829], [3.778, 1.71, 8.83], [1.262, 3.327, 8.826], [3.774, 1.271, 9.829], [1.252, 1.277, 9.833], [3.77, 3.751, 9.84], [1.26, 3.764, 9.827], [1.275, 3.731, 13.528], [3.793, 1.211, 13.528], [3.792, 3.727, 15.657], [1.274, 1.21, 15.657], [1.276, 3.727, 17.807], [3.794, 1.209, 17.807], [3.793, 3.726, 19.965], [1.276, 1.208, 19.965], [1.278, 3.726, 22.124], [3.795, 1.208, 22.124]]}, "structure_relaxed_in_r2scan": {"lattice_angstrom": [[5.035, 0.0, 0.0], [0.0, 5.035, 0.0], [1.309, -2.231, 40.35]], "species": ["Er", "Er", "Mg", "Mg", "H", "H", "H", "H", "C", "C", "C", "C", "C", "C", "C", "C", "C", "C", "C", "C", "C", "C", "C", "C", "C", "C", "C", "C", "C", "C", "C", "C", "C", "C", "C", "C", "C", "C", "C", "C", "C", "C", "C", "C", "C", "C", "C", "C", "C", "C", "C", "C", "C", "C", "C", "C", "C", "C", "C", "C", "C", "C", "C", "C", "C", "C", "C", "C", "C", "C", "C", "C", "C", "C", "C", "C", "C", "C", "C", "C", "C", "C", "C", "C", "C", "C", "C", "C", "C", "C", "C", "C", "C", "C", "C", "C", "H", "H", "H", "H", "Mg", "Mg", "Er", "Er", "Mg", "Mg", "Er", "Er", "Mg", "Mg"], "cartesian_positions_angstrom": [[5.003, 3.438, -16.446], [2.485, 0.921, -16.445], [5.003, 0.922, -14.318], [2.485, 3.438, -14.315], [2.526, 1.278, -10.727], [5.038, 3.765, -10.734], [5.041, 1.283, -10.724], [2.522, 3.77, -10.731], [2.521, 1.713, -9.723], [5.038, 3.334, -9.727], [5.038, 1.712, -9.717], [2.522, 3.334, -9.727], [1.264, 1.352, -8.911], [1.262, 3.686, -8.915], [3.779, 3.687, -8.913], [3.778, 1.353, -8.909], [1.264, 0.001, -8.103], [3.779, 5.036, -8.102], [1.261, 2.521, -7.926], [3.778, 2.522, -7.924], [2.521, 0.002, -7.177], [0.004, -0.001, -7.176], [0.003, 2.519, -7.068], [2.519, 2.518, -7.072], [2.518, 3.791, -6.235], [0.0, 3.792, -6.23], [2.519, 1.246, -6.229], [5.037, 1.244, -6.23], [1.26, 3.79, -5.344], [3.777, 3.79, -5.343], [1.258, 1.244, -5.34], [3.778, 1.244, -5.34], [3.777, 2.518, -4.455], [1.258, 2.517, -4.454], [1.259, 5.034, -4.444], [3.776, 5.035, -4.445], [2.518, 2.518, -3.561], [2.518, 0.0, -3.561], [0.0, 2.518, -3.561], [0.0, 0.0, -3.561], [2.518, 3.777, -2.67], [2.518, 1.259, -2.67], [0.0, 3.777, -2.67], [0.0, 1.259, -2.67], [3.777, 1.259, -1.78], [3.777, 3.777, -1.78], [1.259, 1.259, -1.78], [1.259, 3.777, -1.78], [3.777, 2.518, -0.89], [3.777, 5.036, -0.89], [1.259, 2.518, -0.89], [1.259, 5.036, -0.89], [0.0, 0.0, 0.0], [0.0, 2.518, 0.0], [2.518, 0.0, 0.0], [2.518, 2.518, 0.0], [0.0, 1.259, 0.89], [0.0, 3.777, 0.89], [2.518, 1.259, 0.89], [2.518, 3.777, 0.89], [1.259, 3.777, 1.78], [1.259, 1.259, 1.78], [3.777, 3.777, 1.78], [3.777, 1.259, 1.78], [1.259, 0.0, 2.67], [1.259, 2.518, 2.67], [3.777, 0.0, 2.67], [3.777, 2.518, 2.67], [2.518, 2.518, 3.561], [2.518, 0.0, 3.561], [5.036, 2.518, 3.561], [5.036, 0.0, 3.561], [5.033, 3.791, 4.452], [2.519, 3.792, 4.452], [5.035, 1.244, 4.452], [2.517, 1.244, 4.453], [3.776, 3.79, 5.343], [1.259, 1.244, 5.342], [3.776, 1.246, 5.342], [1.258, 3.792, 5.34], [1.261, 2.518, 6.179], [3.773, 2.518, 6.185], [3.772, 5.036, 6.286], [1.256, -0.0, 6.286], [5.036, 2.517, 7.032], [2.515, 2.518, 7.037], [5.032, 0.001, 7.215], [2.515, 0.002, 7.214], [5.032, 3.686, 8.02], [2.517, 3.688, 8.025], [2.519, 1.349, 8.026], [5.03, 1.351, 8.024], [3.777, 3.327, 8.837], [1.258, 1.704, 8.835], [3.775, 1.703, 8.841], [1.255, 3.328, 8.829], [3.778, 1.272, 9.846], [1.264, 1.275, 9.843], [3.782, 3.753, 9.846], [1.257, 3.756, 9.836], [1.277, 3.724, 13.622], [3.794, 1.208, 13.622], [3.795, 3.725, 15.752], [1.277, 1.207, 15.752], [1.277, 3.725, 17.824], [3.795, 1.207, 17.824], [3.795, 3.725, 19.853], [1.277, 1.208, 19.853], [1.277, 3.725, 21.863], [3.795, 1.208, 21.863]]}}, {"contact_face": "(110)", "contact_strains_percent": [0.4, -5.4], "area_angstrom2": 38.0, "formula": "C132H12Er12Mg12", "electron_barrier_eV": 4.58, "hole_barrier_eV": 0.71, "interface_energy_J_per_m2": 1.18, "k_mesh": [6, 4, 1], "largest_force_eV_per_angstrom": 0.315, "relaxation_settled": true, "thickest_mixed_layer_angstrom": 0.0, "contact_atoms": 24, "contact_atoms_over_3.6_angstrom_from_the_semiconductors": 24, "structure_from_the_learned_potential": {"lattice_angstrom": [[5.035, 0.0, 0.0], [0.0, 7.553, 0.0], [2.553, 3.122, 40.395]], "species": ["Er", "Er", "Mg", "Mg", "Mg", "Mg", "Er", "Er", "H", "H", "H", "H", "H", "H", "C", "C", "C", "C", "C", "C", "C", "C", "C", "C", "C", "C", "C", "C", "C", "C", "C", "C", "C", "C", "C", "C", "C", "C", "C", "C", "C", "C", "C", "C", "C", "C", "C", "C", "C", "C", "C", "C", "C", "C", "C", "C", "C", "C", "C", "C", "C", "C", "C", "C", "C", "C", "C", "C", "C", "C", "C", "C", "C", "C", "C", "C", "C", "C", "C", "C", "C", "C", "C", "C", "C", "C", "C", "C", "C", "C", "C", "C", "C", "C", "C", "C", "C", "C", "C", "C", "C", "C", "C", "C", "C", "C", "C", "C", "C", "C", "C", "C", "C", "C", "C", "C", "C", "C", "C", "C", "C", "C", "C", "C", "C", "C", "C", "C", "C", "C", "C", "C", "C", "C", "C", "C", "C", "C", "C", "C", "C", "C", "C", "C", "C", "C", "H", "H", "H", "H", "H", "H", "Er", "Er", "Mg", "Mg", "Mg", "Mg", "Er", "Er", "Mg", "Mg", "Er", "Er", "Mg", "Mg", "Er", "Er"], "cartesian_positions_angstrom": [[2.511, 3.789, -15.83], [2.511, 7.565, -15.812], [-0.005, 1.908, -15.53], [-0.005, 5.669, -15.53], [2.519, 1.916, -13.209], [2.519, 5.664, -13.209], [0.002, 7.564, -12.907], [0.0, 3.788, -12.884], [3.794, 1.268, -9.827], [1.246, 6.303, -9.833], [3.786, 3.773, -9.825], [1.26, 3.785, -9.826], [1.25, 1.271, -9.825], [3.792, 6.298, -9.827], [4.23, 1.262, -8.82], [0.812, 3.784, -8.823], [0.812, 6.302, -8.826], [4.23, 3.78, -8.82], [0.81, 1.264, -8.822], [4.232, 6.297, -8.823], [3.876, 5.038, -8.014], [3.876, 7.555, -8.016], [1.167, 2.523, -8.016], [1.17, 7.561, -8.016], [3.872, 2.521, -8.014], [1.17, 5.043, -8.015], [2.52, 2.522, -7.208], [2.524, 5.039, -7.205], [2.522, 0.002, -7.207], [0.006, 7.557, -7.026], [5.041, 5.042, -7.026], [5.037, 2.52, -7.024], [2.52, 6.298, -6.28], [2.518, 3.779, -6.278], [2.515, 1.261, -6.281], [5.033, 1.262, -6.173], [0.002, 6.298, -6.176], [5.035, 3.782, -6.178], [1.271, 3.78, -5.336], [1.272, 1.262, -5.339], [3.765, 3.777, -5.337], [1.274, 6.298, -5.34], [3.758, 1.262, -5.338], [3.765, 6.296, -5.338], [1.271, 2.519, -4.449], [3.764, 2.52, -4.448], [1.274, 5.041, -4.45], [3.763, 5.037, -4.45], [1.273, 0.003, -4.451], [3.763, 7.556, -4.45], [2.518, 0.0, -3.561], [2.518, 2.518, -3.561], [2.518, 5.036, -3.561], [0.0, 0.0, -3.561], [0.0, 2.518, -3.561], [0.0, 5.036, -3.561], [2.518, 1.259, -2.67], [2.518, 3.777, -2.67], [2.518, 6.294, -2.67], [0.0, 1.259, -2.67], [0.0, 3.777, -2.67], [5.036, 6.294, -2.67], [3.777, 6.294, -1.78], [3.777, 1.259, -1.78], [3.777, 3.777, -1.78], [1.259, 6.294, -1.78], [1.259, 1.259, -1.78], [1.259, 3.777, -1.78], [3.777, 7.553, -0.89], [3.777, 2.518, -0.89], [3.777, 5.036, -0.89], [1.259, 7.553, -0.89], [1.259, 2.518, -0.89], [1.259, 5.036, -0.89], [0.0, 5.036, 0.0], [0.0, 0.0, 0.0], [0.0, 2.518, 0.0], [2.518, 5.036, 0.0], [2.518, 0.0, 0.0], [2.518, 2.518, 0.0], [0.0, 6.294, 0.89], [0.0, 1.259, 0.89], [0.0, 3.777, 0.89], [2.518, 6.294, 0.89], [2.518, 1.259, 0.89], [2.518, 3.777, 0.89], [1.259, 3.777, 1.78], [1.259, 6.294, 1.78], [1.259, 1.259, 1.78], [3.777, 3.777, 1.78], [3.777, 6.294, 1.78], [3.777, 1.259, 1.78], [1.259, 5.036, 2.67], [1.259, 7.553, 2.67], [1.259, 2.518, 2.67], [3.777, 5.036, 2.67], [3.777, 7.553, 2.67], [3.777, 2.518, 2.67], [2.518, 2.518, 3.561], [2.518, 5.036, 3.561], [2.518, 0.0, 3.561], [5.036, 2.518, 3.561], [5.036, 5.036, 3.561], [5.036, 0.0, 3.561], [2.517, 1.259, 4.444], [2.52, 6.294, 4.444], [0.0, 3.776, 4.454], [2.519, 3.778, 4.444], [0.001, 6.294, 4.454], [-0.001, 1.258, 4.455], [3.764, 6.294, 5.34], [1.275, 6.294, 5.337], [1.273, 3.778, 5.338], [1.273, 1.258, 5.338], [3.763, 3.778, 5.34], [3.762, 1.261, 5.338], [3.758, 7.556, 6.23], [3.761, 5.036, 6.23], [3.761, 2.518, 6.23], [1.272, 7.553, 6.229], [1.271, 2.518, 6.227], [1.274, 5.035, 6.227], [-0.001, 7.554, 7.067], [0.001, 5.036, 7.065], [-0.001, 2.516, 7.071], [2.514, -0.002, 7.173], [2.516, 5.039, 7.168], [2.515, 2.517, 7.17], [-0.003, 1.257, 7.918], [-0.001, 3.777, 7.915], [0.0, 6.296, 7.918], [2.516, 6.295, 8.101], [2.513, 3.778, 8.093], [2.513, 1.258, 8.096], [1.162, 6.296, 8.911], [3.866, 3.779, 8.905], [1.162, 3.776, 8.906], [3.866, 1.263, 8.906], [3.87, 6.297, 8.908], [1.161, 1.258, 8.906], [0.801, 5.035, 9.714], [0.802, 2.517, 9.713], [4.223, 2.52, 9.714], [4.225, 7.557, 9.711], [0.805, 7.555, 9.718], [4.223, 5.036, 9.715], [1.23, 5.039, 10.723], [1.243, 2.512, 10.719], [3.782, 0.01, 10.717], [3.778, 2.515, 10.719], [3.792, 5.037, 10.724], [1.25, 0.006, 10.723], [5.057, 3.137, 13.66], [5.058, 6.912, 13.664], [2.539, 1.248, 13.992], [2.54, 5.026, 13.995], [0.026, 1.246, 16.299], [0.026, 5.023, 16.302], [2.541, 3.133, 16.597], [2.541, 6.911, 16.599], [2.542, 5.02, 19.383], [2.542, 1.249, 19.384], [0.022, 6.912, 19.114], [0.022, 3.134, 19.113], [0.029, 5.019, 21.786], [0.029, 1.25, 21.787], [2.544, 6.911, 22.05], [2.544, 3.134, 22.06]]}, "structure_relaxed_in_r2scan": {"lattice_angstrom": [[5.035, 0.0, 0.0], [0.0, 7.553, 0.0], [2.579, 3.161, 40.375]], "species": ["Er", "Er", "Mg", "Mg", "Mg", "Mg", "Er", "Er", "H", "H", "H", "H", "H", "H", "C", "C", "C", "C", "C", "C", "C", "C", "C", "C", "C", "C", "C", "C", "C", "C", "C", "C", "C", "C", "C", "C", "C", "C", "C", "C", "C", "C", "C", "C", "C", "C", "C", "C", "C", "C", "C", "C", "C", "C", "C", "C", "C", "C", "C", "C", "C", "C", "C", "C", "C", "C", "C", "C", "C", "C", "C", "C", "C", "C", "C", "C", "C", "C", "C", "C", "C", "C", "C", "C", "C", "C", "C", "C", "C", "C", "C", "C", "C", "C", "C", "C", "C", "C", "C", "C", "C", "C", "C", "C", "C", "C", "C", "C", "C", "C", "C", "C", "C", "C", "C", "C", "C", "C", "C", "C", "C", "C", "C", "C", "C", "C", "C", "C", "C", "C", "C", "C", "C", "C", "C", "C", "C", "C", "C", "C", "C", "C", "C", "C", "C", "C", "H", "H", "H", "H", "H", "H", "Er", "Er", "Mg", "Mg", "Mg", "Mg", "Er", "Er", "Mg", "Mg", "Er", "Er", "Mg", "Mg", "Er", "Er"], "cartesian_positions_angstrom": [[2.47, 3.744, -15.674], [2.47, 7.52, -15.66], [-0.047, 1.849, -15.875], [-0.047, 5.638, -15.876], [2.47, 1.862, -12.978], [2.47, 5.623, -12.976], [-0.048, 7.517, -13.252], [-0.048, 3.743, -13.268], [3.803, 1.263, -9.829], [1.239, 6.292, -9.838], [3.794, 3.776, -9.829], [1.244, 3.778, -9.837], [1.232, 1.262, -9.837], [3.801, 6.292, -9.834], [4.228, 1.258, -8.818], [0.81, 3.777, -8.83], [0.809, 6.296, -8.83], [4.229, 3.777, -8.822], [0.806, 1.257, -8.827], [4.23, 6.295, -8.826], [3.867, 5.036, -8.018], [3.866, 7.553, -8.019], [1.166, 2.518, -8.02], [1.168, 7.552, -8.022], [3.867, 2.518, -8.016], [1.166, 5.037, -8.022], [2.515, 2.519, -7.214], [2.517, 5.035, -7.217], [2.515, -0.001, -7.212], [0.0, 7.553, -7.027], [5.036, 5.037, -7.026], [5.036, 2.518, -7.024], [2.517, 6.293, -6.287], [2.518, 3.778, -6.287], [2.517, 1.26, -6.286], [5.034, 1.258, -6.174], [-0.001, 6.296, -6.176], [5.035, 3.776, -6.176], [1.272, 3.777, -5.339], [1.272, 1.258, -5.338], [3.764, 3.776, -5.338], [1.271, 6.296, -5.338], [3.761, 1.259, -5.338], [3.762, 6.296, -5.337], [1.274, 2.517, -4.45], [3.762, 2.518, -4.449], [1.273, 5.036, -4.45], [3.762, 5.035, -4.45], [1.272, 0.001, -4.448], [3.763, 7.555, -4.448], [2.518, 0.0, -3.561], [2.518, 2.518, -3.561], [2.518, 5.036, -3.561], [0.0, 0.0, -3.561], [0.0, 2.518, -3.561], [0.0, 5.036, -3.561], [2.518, 1.259, -2.67], [2.518, 3.777, -2.67], [2.518, 6.294, -2.67], [0.0, 1.259, -2.67], [0.0, 3.777, -2.67], [5.036, 6.294, -2.67], [3.777, 6.294, -1.78], [3.777, 1.259, -1.78], [3.777, 3.777, -1.78], [1.259, 6.294, -1.78], [1.259, 1.259, -1.78], [1.259, 3.777, -1.78], [3.777, 7.553, -0.89], [3.777, 2.518, -0.89], [3.777, 5.036, -0.89], [1.259, 7.553, -0.89], [1.259, 2.518, -0.89], [1.259, 5.036, -0.89], [0.0, 5.036, 0.0], [0.0, 0.0, 0.0], [0.0, 2.518, 0.0], [2.518, 5.036, 0.0], [2.518, 0.0, 0.0], [2.518, 2.518, 0.0], [0.0, 6.294, 0.89], [0.0, 1.259, 0.89], [0.0, 3.777, 0.89], [2.518, 6.294, 0.89], [2.518, 1.259, 0.89], [2.518, 3.777, 0.89], [1.259, 3.777, 1.78], [1.259, 6.294, 1.78], [1.259, 1.259, 1.78], [3.777, 3.777, 1.78], [3.777, 6.294, 1.78], [3.777, 1.259, 1.78], [1.259, 5.036, 2.67], [1.259, 7.553, 2.67], [1.259, 2.518, 2.67], [3.777, 5.036, 2.67], [3.777, 7.553, 2.67], [3.777, 2.518, 2.67], [2.518, 2.518, 3.561], [2.518, 5.036, 3.561], [2.518, 0.0, 3.561], [5.036, 2.518, 3.561], [5.036, 5.036, 3.561], [5.036, 0.0, 3.561], [2.516, 1.258, 4.445], [2.519, 6.294, 4.445], [-0.001, 3.777, 4.454], [2.517, 3.777, 4.445], [0.0, 6.295, 4.454], [-0.0, 1.258, 4.455], [3.763, 6.294, 5.341], [1.274, 6.294, 5.34], [1.274, 3.778, 5.34], [1.272, 1.259, 5.341], [3.762, 3.776, 5.338], [3.76, 1.259, 5.338], [3.762, 7.553, 6.226], [3.764, 5.034, 6.229], [3.761, 2.519, 6.228], [1.273, 7.551, 6.228], [1.271, 2.52, 6.23], [1.272, 5.036, 6.23], [-0.0, 7.555, 7.066], [0.0, 5.037, 7.068], [-0.002, 2.515, 7.069], [2.518, 0.001, 7.176], [2.518, 5.035, 7.177], [2.516, 2.518, 7.177], [-0.0, 1.257, 7.918], [0.0, 3.778, 7.914], [0.003, 6.296, 7.916], [2.518, 6.296, 8.1], [2.516, 3.776, 8.102], [2.515, 1.258, 8.105], [1.172, 6.298, 8.912], [3.865, 3.774, 8.908], [1.168, 3.775, 8.91], [3.865, 1.259, 8.907], [3.866, 6.295, 8.908], [1.166, 1.26, 8.911], [0.809, 5.034, 9.718], [0.81, 2.515, 9.721], [4.225, 2.515, 9.715], [4.226, 7.558, 9.712], [0.813, 7.558, 9.724], [4.227, 5.032, 9.714], [1.226, 5.033, 10.731], [1.238, 2.505, 10.732], [3.798, 0.015, 10.722], [3.798, 2.506, 10.726], [3.807, 5.033, 10.726], [1.238, 0.014, 10.735], [5.048, 3.125, 14.035], [5.048, 6.908, 14.03], [2.53, 1.241, 13.782], [2.53, 5.016, 13.787], [0.013, 1.238, 16.65], [0.013, 5.019, 16.647], [2.53, 3.127, 16.455], [2.53, 6.906, 16.452], [2.532, 5.018, 19.154], [2.532, 1.238, 19.155], [0.014, 6.904, 19.237], [0.014, 3.129, 19.232], [0.014, 5.013, 22.0], [0.014, 1.243, 21.999], [2.532, 6.904, 21.919], [2.532, 3.128, 21.912]]}}], "notes_on_the_results": {"notes": ["the search could add or remove atoms at the chemical potentials given, as if from a reservoir, and the interface energy includes what that gained; had the two crystals been their only source, with pure elements left over, the same cells would give 1.06 J/m², or less if those elements reacted in turn"]}, "run_times": ["structure search with the learned potential PET-MAD, 2 runs (110 to 168 atoms): 794 to 1,083 s each on 16 vCPUs (AMD EPYC).", "r²SCAN relaxation in our DFT code, 2 runs (110 to 168 atoms): 160 to 468 s each on 16 vCPUs (AMD EPYC, Intel Xeon).", "r²SCAN single point in our DFT code, 2 runs (110 to 168 atoms): 183 to 479 s each on 16 vCPUs (AMD EPYC)."]}